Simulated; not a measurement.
{"formula": "MgNi3F8", "space_group": "R-3m", "property": "electric field gradients and quadrupole couplings", "method": {"name": "r²SCAN+U+rVV10 (U = 2.4 eV on Ni)", "program": "our DFT code", "known_error": "In our tests on 74 crystals, none a known magnet or with a U, 83 quadrupole couplings lay typically 10% from the measured ones, but small ones can be far off, and in four salts with nearly degenerate d orbitals Fe's Mössbauer splittings were mostly 1.6 to 3 times too large."}, "notes": ["The gradients are for atoms at rest. Vzz is the tensor's principal value of largest size. A coupling is the size of eQVzz/h, for the isotope's tabulated quadrupole moment Q (Stone, IAEA, INDC(NDS)-0833, 2021). A site's number counts its element's sites in the structure's order.", "The gradient at Ni is less sure than the known error says. In our repeats of gradients over 0.3 × 10²¹ V/m² that passed our other checks, our DFT code's and VASP's sizes differed by over a quarter at 17 of 48 sites of Ni and 12 of 44 of Ir, against 4% of all others.", "The gradients are those of the magnetic state, whose order, uneven filling of the orbitals or slight distortion can give a site a gradient or an asymmetry that the structure's symmetry forbids. Where it makes a site's atoms differ, the largest is given. An NQR line leaves out the hyperfine field of that order, which would split it.", "The remaining notes are on the crystal's structure and ground state.", "In our tests on five chlorides and bromides, the gap in r²SCAN with a U was up to 1.5 eV too narrow. We have tested no fluoride, whose gap may be several eV too narrow.", "r²SCAN+U+rVV10 can choose the wrong magnetic order, or give one to a crystal that really has none."], "caution": "The crystal's structure or ground state is in some doubt; see the notes after the results.", "structure": {"cell": {"a": 6.156, "c": 12.263}, "sites": [["Mg", "3a", 0, 0, 0], ["Ni", "9e", 0.5, 0, 0], ["F", "6c", 0, 0, 0.2547], ["F", "18h", 0.1657, 0.8343, 0.0769]], "relaxed_in": "r²SCAN+U+rVV10 (U = 2.4 eV on Ni)", "starting_structure": "a calculated one from the Alexandria database"}, "values": {"sites": {"Mg": {"Vzz_1e21_V_per_m2": 1.37, "asymmetry": 0.0, "Vzz_axis": "along c", "isotope": "25Mg", "quadrupole_coupling_size_MHz": 6.58, "highest_NQR_line_MHz": 1.97}, "Ni": {"Vzz_1e21_V_per_m2": 0.39, "asymmetry": 0.35, "isotope": "61Ni", "quadrupole_coupling_size_MHz": 1.52, "highest_NQR_line_MHz": 0.776}, "F1": {"Vzz_1e21_V_per_m2": -4.54, "asymmetry": 0.0}, "F2": {"Vzz_1e21_V_per_m2": -5.04, "asymmetry": 0.53}}}, "ground_state": {"method": "r²SCAN+U+rVV10", "program": "our DFT code", "energy_above_hull_meV_per_atom": 106, "magnetic_order": "ferromagnetic", "kind_of_order_is_decided_in_this_method": false}, "notes_on_the_results": {"notes": ["The remaining notes are on the crystal's structure and ground state.", "The magnetic order is undecided, since the lowest states are too close to rank with confidence.", "The gap depends on the order: in r²SCAN+U+rVV10 and on the same k-points, another state, with opposed spins and no net moment, has a gap that is 0.16 eV wider."]}, "run_times": {"this_property": ["Our DFT code, r²SCAN+U+rVV10 single point with electric field gradients (12 atoms, 400 k-points, spin-polarised): 17 s on 16 vCPUs (AMD EPYC)."]}}